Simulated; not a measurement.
{"formula": "WPt6In", "space_group": "P4/mmm", "property": "optical response and colour of a metal", "method": {"name": "r²SCAN", "program": "dft", "known_error": "In our tests on 21 metals, its reflectance near 633 nm missed the measured one by 4 percentage points in the median, but by 19 to 28 in copper, TiN and AuAl₂, and in an earlier test by 38 in VN."}, "notes": ["The spectrum is that of independent particles, without local fields or spin–orbit coupling. The free electrons' damping isn't calculated, but taken as 0.1 eV. The transitions between bands are smeared by 0.1 eV, and their lifetimes, which would smooth peaks and dips, are left out.", "A reflectance is a flat surface's at normal incidence, and the colour is that of its mirror reflection in daylight. They and ε are means over polarisations. The film is free-standing and has that mean ε, and the sunlight is AM1.5G. The sphere is far smaller than the wavelength, and a value for a range is a mean over photon energy.", "These are the figures of the magnetic order that is given, and can change much with that order. The plasma energy and colour can be far off if the moments are false.", "The lowest plasmon is taken as the first energy at which ε₁ rises through zero with an ε₂ under 2, or under 5 if that zero is sharp.", "The remaining notes are on the crystal's structure and ground state.", "The magnetic orders were compared without spin–orbit coupling, which is strong on W, and can change which is lowest."], "caution": "The crystal's structure or ground state is in some doubt; see the notes after the results.", "values": {"unscreened_plasma_energy_of_free_electrons_eV": 3.22, "least_unscreened_plasma_energy_over_polarisations_eV": 2.59, "polarisation_of_plasmon_and_onset": "across c", "lowest_plasmon_eV": null, "interband_onset_eV": null, "reflectance_percent": {"450 nm": 66, "550 nm": 61, "633 nm": 61, "650 nm": 60}, "permittivity_at_633_nm": {"ε1": 12, "ε2": 39}, "interband_ε2": {"0.5 eV": 39, "0.75 eV": 38, "1 eV": 36, "1.25 eV": 32, "1.5 eV": 36, "2 eV": 39, "3 eV": 20, "5 eV": 6.9}, "colour_CIELAB": {"L*": 83, "a*": 1, "b*": -3, "C*": 3}, "sunlight_absorbed_by_an_opaque_piece_percent": 39, "daylight_through_a_10_nm_film_percent": 10, "width_of_hyperbolic_range_eV": 0.0, "absorption_of_a_small_sphere_in_water_um2_per_um3": {"400 to 700 nm": 8.1, "700 to 1350 nm": 2.8}, "mean_interband_ε2_from_800_to_2500_nm": 36}, "structure": {"cell": {"a": 3.969, "c": 8.008}, "sites": [["W", "1a", 0, 0, 0], ["Pt", "1c", 0.5, 0.5, 0], ["Pt", "1d", 0.5, 0.5, 0.5], ["Pt", "4i", 0, 0.5, 0.2365], ["In", "1b", 0, 0, 0.5]], "relaxed_in": "r²SCAN", "starting_structure": "a calculated one from the Alexandria database"}, "ground_state": {"method": "r²SCAN", "program": "dft", "energy_above_hull_meV_per_atom": 31, "magnetic_order": "ferromagnetic", "kind_of_order_is_decided_in_this_method": false}, "notes_on_the_results": {"notes": ["The free electrons' plasma energy is 3.22 eV (3.5 across c and 2.6 along c). The plasmon is given for light polarised across c, where the crystal conducts best. That polarisation's ε₁ first rises through zero at 0.55 eV, but with an ε₂ of 43 that is too damped to count as a plasmon. That polarisation has no plasmon up to 24 eV.", "Up to 8 eV, the mean ε₂ of the transitions between bands has a local peak of 39 at 2.0 eV. For light polarised across c, the ε₂ of the transitions between bands is already over 1 at 0.3 eV, the lowest energy that is looked at, so no onset is given.", "The absorption of a small sphere of it in water has no strong, clear peak between 0.5 and 5 eV, but rises to 78 μm² per μm³ by 5 eV. The sphere's plasmon needs ε₁ near −3.5 and a small ε₂.", "From 7.22 eV to 7.60 eV, ε₁ is negative for one polarisation and positive for another, and that is the widest of several such stretches. But to count as hyperbolic it has to be larger in size than ε₂ in both, and no such range is 0.05 eV wide. Within that stretch it comes nearest at 7.49 eV, where ε is 0.22 + 6.1i across c and −0.21 + 6.0i along c.", "The remaining notes are on the crystal's structure and ground state.", "The magnetic order is undecided, since the lowest states are too close to rank with confidence. DFT often gives a metal weak moments that the real one lacks, so this one's may not be real.", "Spin–orbit coupling takes the ground state's largest spin moment from 0.54 to 0.32 μB."]}, "run_times": {"this_property": ["r²SCAN single point with independent-particle optics (8 atoms, 784 k-points, 196-point k-mesh for the optics, 143 bands, k·p interpolation between the k-points, spin-polarised): 2.5 min on 4 vCPUs (AMD EPYC)."]}}